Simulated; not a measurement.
{"formula": "SrCa7Mn7CrO21", "space_group": "P1", "property": "magnetic ground state among collinear orders", "method": {"name": "r²SCAN+U (U = 1.7 eV on Mn and 1 eV on Cr)", "program": "dft", "known_error": "On oxides and halides with a U in our tests, it told rightly whether a magnet has a net moment or is an antiferromagnet in 158 of 184, missed measured ordered moments by 0.3 μB on average, and gave an order to 10 of 11 that really have none. Its competing phases and elements may have used any of our builds. Put on one zero, their energies agreed within 0.13 meV per atom in nine of ten, but about one magnetic run in fifty ended in another state."}, "notes": ["The moments are spins alone, and a site's is that within a sphere whose radius is about 0.4 of its atom's shortest bond.", "A label such as Mn1 counts that element's sites, in the structure's order.", "The polarisation is averaged over about 0.1 eV."], "caution": "Some of these results are doubtful; see the notes after them.", "values": {"magnetic_order": "ferrimagnetic", "kind_of_order_is_decided_in_this_method": false, "net_moment_μB_per_formula_unit": 21.0, "magnetisation_T": 0.55, "site_moments_μB": {"Mn1": 3.01, "Mn2": 3.39, "Mn3": -3.09, "Mn4": 3.23, "Mn5": 3.32, "Mn6": 3.09, "Mn7": 3.36, "Cr": 1.46, "O17": 0.06, "O18": 0.03}, "spin_polarisation_at_fermi_level_percent": 100, "whole_band_gap_of_the_insulating_spin_eV": 1.8, "list_of_orders": [{"order": "the ground state's order (spins opposed in none of the Cr–Mn7 pairs at 3.50 Å, all of the Mn3–Mn4 pairs at 3.74 Å, all of the Mn2–Mn3 pairs at 3.75 Å, none of the Mn4–Mn6 pairs at 3.76 Å and all of the Mn3–Mn5 pairs at 3.77 Å)", "energy_meV_per_magnetic_atom": -8.8}, {"order": "spins opposed in all of the Cr–Mn7 pairs at 3.50 Å, all of the Mn3–Mn4 pairs at 3.74 Å, all of the Mn2–Mn3 pairs at 3.75 Å, none of the Mn4–Mn6 pairs at 3.76 Å and all of the Mn3–Mn5 pairs at 3.77 Å", "energy_meV_per_magnetic_atom": -7.9}, {"order": "spins opposed in all of the Cr–Mn7 pairs at 3.50 Å, all of the Mn3–Mn4 pairs at 3.74 Å, none of the Mn2–Mn3 pairs at 3.75 Å, none of the Mn4–Mn6 pairs at 3.76 Å and all of the Mn3–Mn5 pairs at 3.77 Å", "energy_meV_per_magnetic_atom": -1.7}, {"order": "Cr opposed to Mn (spins opposed in all of the Cr–Mn7 pairs at 3.50 Å, none of the Mn3–Mn4 pairs at 3.74 Å, none of the Mn2–Mn3 pairs at 3.75 Å, none of the Mn4–Mn6 pairs at 3.76 Å and none of the Mn3–Mn5 pairs at 3.77 Å)", "energy_meV_per_magnetic_atom": -1.6}, {"order": "parallel spins", "energy_meV_per_magnetic_atom": 0}, {"order": "spins opposed in all of the Cr–Mn7 pairs at 3.50 Å, all of the Mn3–Mn4 pairs at 3.74 Å, all of the Mn2–Mn3 pairs at 3.75 Å, all of the Mn4–Mn6 pairs at 3.76 Å and all of the Mn3–Mn5 pairs at 3.77 Å", "energy_meV_per_magnetic_atom": 55}]}, "structure": {"cell": {"a": 7.587, "b": 7.655, "c": 7.639, "alpha": 89.56, "beta": 90.01, "gamma": 89.78}, "sites": [["Sr", "1a", 0.0085, -0.0154, -0.001], ["Ca", "1a", 0.0065, 0.5067, 0.9534], ["Ca", "1a", 0.0094, 0.9633, 0.4962], ["Ca", "1a", 0.031, 0.5034, 0.5022], ["Ca", "1a", 0.4997, -0.0131, 0.0078], ["Ca", "1a", 0.4926, 0.9959, 0.5182], ["Ca", "1a", 0.4889, 0.5149, 0.9562], ["Ca", "1a", 0.497, 0.5422, 0.4899], ["Mn", "1a", 0.2543, 0.7376, 0.2403], ["Mn", "1a", 0.2515, 0.2296, 0.2513], ["Mn", "1a", 0.2514, 0.2486, 0.7423], ["Mn", "1a", 0.2541, 0.7432, 0.7399], ["Mn", "1a", 0.7474, 0.2565, 0.7496], ["Mn", "1a", 0.7487, 0.76, 0.7379], ["Mn", "1a", 0.754, 0.7254, 0.246], ["Cr", "1a", 0.7552, 0.2706, 0.2359], ["O", "1a", 0.0028, 0.7476, 0.2758], ["O", "1a", -0.0021, 0.2908, 0.7307], ["O", "1a", 0.0021, 0.7274, 0.7114], ["O", "1a", 0.2243, 0.7168, 0.9881], ["O", "1a", 0.244, 0.1806, 0.5027], ["O", "1a", 0.2515, 0.4787, 0.2886], ["O", "1a", 0.2658, 0.9831, 0.2012], ["O", "1a", 0.2407, 0.2664, 0.998], ["O", "1a", 0.2803, 0.7814, 0.4931], ["O", "1a", 0.2925, 0.4968, 0.709], ["O", "1a", 0.498, 0.7978, 0.7744], ["O", "1a", 0.4979, 0.1964, 0.7568], ["O", "1a", 0.5054, 0.7141, 0.2057], ["O", "1a", 0.5618, 0.1553, 0.2704], ["O", "1a", 0.7054, 0.507, 0.7198], ["O", "1a", 0.7175, 0.7931, 0.4858], ["O", "1a", 0.7534, 0.3211, 0.0124], ["O", "1a", 0.7638, 0.4686, 0.345], ["O", "1a", 0.781, 0.744, 0.9948], ["O", "1a", 0.7945, 0.0116, 0.7415], ["O", "1a", 0.9483, 0.1541, 0.2734]], "relaxed_in": "r²SCAN+U (U = 1.7 eV on Mn and 1 eV on Cr)", "starting_structure": "a calculated one from the Materials Project"}, "ground_state": {"method": "r²SCAN+U", "program": "dft", "energy_above_hull_meV_per_atom": 92}, "notes_on_the_results": {"notes": ["By their coarse meshes of k-points, the list's energies can be several meV off.", "The crystal's relaxation moved far from the starting structure.", "The magnetic order is undecided, since the lowest states are too close to rank with confidence. One of them has a net moment of 17.1 μB per formula unit, and the values are for another. Spins are parallel out to 3.72 Å, and opposed in all of the Mn2–Mn3 pairs at 3.76 Å and in none of the Mn4–Mn6 pairs at 3.76 Å. The pairs that O bridges at over 140° are Cr–O–Mn at 3.72 Å (153°), all parallel; and Mn–O–Mn at 3.76 to 3.89 Å (152 to 167°), 29% opposed.", "This is the lowest state found from 59 collinear starts. The list's distances and energies, per Mn or Cr atom, are from rougher runs with fewer k-points, on the structure relaxed from parallel spins. With the two compared states relaxed and with the full k-points, this state lies 13.7 meV per Mn or Cr atom below parallel spins. The list leaves out further states, from −1.7 up.", "The electrons with a U may settle in several states, and this is the lowest that a search found in this cell.", "It is a half-metal, with its gap in the minority spin.", "The crystal comes out as a metal with its U, which suits insulators: a U favours moments, and an order of charges or orbitals that would open a gap can be missed."]}}